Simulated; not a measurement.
{"formula": "Y5Ag2Si2", "space_group": "Cmce", "property": "plasma frequency and Fermi velocity", "method": {"name": "r²SCAN", "program": "The DFT code and BoltzTraP2 26.3.1", "known_error": "In our tests on 28 metals, its plasma frequencies missed the measured ones by 13% in the median and were mostly too high, most of all in the magnets Fe and FeSn, at 1.7 and 2.6 times the measured."}, "notes": ["BoltzTraP2 interpolated the bands from 620 irreducible k-points. The sums over the Fermi surface are at 300 K, without spin–orbit coupling. The plasma frequency is Drude's, unscreened. All electrons are taken to have one mean free path λ, which isn't calculated. Correlations that make electrons heavier are left out."], "structure": {"cell": {"a": 15.7, "b": 7.496, "c": 7.505}, "sites": [["Y", "4a", 0, 0, 0], ["Y", "16g", 0.1318, 0.1805, 0.3251], ["Ag", "8d", 0.2122, 0, 0], ["Si", "8f", 0, 0.1188, 0.6202]], "relaxed_in": "r²SCAN", "starting_structure": "a calculated one from the Alexandria database"}, "values": {"plasma_frequency_eV": 2.23, "rms_fermi_velocity_1e5_m_per_s": 2.57, "resistivity_times_mean_free_path_1e-16_ohm_m2": 28.0, "lowest_plasma_frequency_eV": 1.47, "highest_plasma_frequency_eV": 2.72, "resistivity_times_mean_free_path_along_best_axis_1e-16_ohm_m2": 19.8, "resistivity_times_mean_free_path_along_worst_axis_1e-16_ohm_m2": 58.5}, "ground_state": {"method": "r²SCAN", "program": "dft", "energy_above_hull_meV_per_atom": 56, "magnetic_order": "none"}, "notes_on_the_results": {"notes": ["The plasma frequency is 2.72 eV along c, 2.32 along b and 1.47 along a, with a root mean square of 2.23. On their own k-mesh, these sums have 0.71 states per eV and atom at the Fermi level.", "The resistivity times λ is 19.8 × 10⁻¹⁶ Ω m² along c, 25.2 along b and 58.5 along a, with a harmonic mean of 28.0."]}, "run_times": {"this_property": ["r²SCAN single point with band energies, 7 runs (18 atoms, 120 k-points): from 21 s (bands at 40 k-points) to 77 s (bands at 620 k-points) on 16 vCPUs (Intel Xeon), summing to 6.6 min.", "BoltzTraP2, band interpolation and Boltzmann transport, 4 runs (18 atoms, 9 bands): from 3 s (40 irreducible k-points) to 6 s (620 irreducible k-points) on 4 vCPUs (AMD EPYC), summing to 15 s.", "Together these used 1.8 vCPU-hours."]}}